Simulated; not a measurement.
{"formula": "BaGd2Cl8", "space_group": "C2/m", "property": "effective masses", "method": {"name": "r²SCAN+rVV10 without spin–orbit coupling or phonons, as the bare bands' conductivity masses, averaged over each edge's carriers at 300 K", "program": "The DFT code and BoltzTraP2 26.3.1"}, "notes": ["A carrier's mass is the harmonic mean over directions.", "The distance to the next band is the least at one k-point, among the states within 0.1 eV of the edge.", "A density-of-states mass is that of one band with both spins which would hold as many carriers.", "Spin–orbit coupling on its heavy atoms can change the masses markedly.", "The moments are held in their order, which a real crystal may have lost at 300 K. Another order, even of nearly the same energy, can halve or double a heavy mass.", "Values are capped at 50 mₑ. A heavier mass is only rough, and the interpolation's noise can make it far too light.", "Coordinates of k are in the reciprocal axes of the conventional cell.", "The remaining notes are on the crystal's structure and ground state.", "The gap of a halide in r²SCAN+rVV10 is typically 25 to 35% too narrow, by our tests.", "r²SCAN+rVV10 can choose the wrong magnetic order, or give one to a crystal that really has none."], "caution": "Some of these results are doubtful; see the notes after them.", "values": {"electron_mass_mₑ": "over 50", "electron_masses_by_direction_mₑ": {"at 17° from [10−1]": "over 50", "at 9° from [101]": "over 50", "along b": "over 50"}, "electron_density_of_states_mass_mₑ": 48, "effective_density_of_conduction_states_at_300_K_per_cm3": 8.3e+21, "conduction_bottom_at": "zone-boundary point k = (0.5, 0.5, −0.5)", "distance_to_the_next_conduction_band_of_its_spin_eV": 0.0, "distance_to_the_conduction_bottom_of_the_other_spin_eV": 0.8, "hole_mass_mₑ": 2.9, "hole_masses_by_direction_mₑ": {"at 17° from [10−1]": 1.3, "along b": 6.4, "at 9° from [101]": 9.9}, "hole_density_of_states_mass_mₑ": 4.3, "effective_density_of_valence_states_at_300_K_per_cm3": 2.2e+20, "valence_top_at": "near k = (0, 0.67, 0)", "distance_to_the_next_valence_band_of_its_spin_eV": 0.09, "distance_to_the_valence_top_of_the_other_spin_eV": 0.03}, "structure": {"cell": {"a": 8.471, "b": 12.446, "c": 5.302, "beta": 102.83}, "sites": [["Ba", "2a", 0, 0, 0], ["Gd", "4h", 0, 0.3202, 0.5], ["Cl", "4g", 0, 0.2514, 0], ["Cl", "4i", 0.3874, 0, 0.2016], ["Cl", "8j", 0.1916, 0.1327, 0.578]], "relaxed_in": "r²SCAN+rVV10", "starting_structure": "a calculated one from the Alexandria database"}, "ground_state": {"method": "r²SCAN+rVV10", "program": "dft", "energy_above_hull_meV_per_atom": 21, "magnetic_order": "ferromagnetic", "kind_of_order_is_decided_in_this_method": false}, "notes_on_the_results": {"notes": ["Electrons, whose edge lies at the zone-boundary point k = (0.5, 0.5, −0.5): 160 mₑ at 17° from [10−1], 220 at 9° from [101] and 350 along b, with a harmonic mean of 220. Their density-of-states mass, that of one band with both spins which would hold as many carriers as all their valleys do, is 47.9 mₑ. At the edge's own wavevector, the next band of its spin lies 0.02 eV higher. Among the states within 0.1 eV of the edge, that vertical distance falls to zero. The other spin's edge lies about 0.80 eV higher.", "HSE06 puts the conduction bottom at Γ, so the electrons' masses may differ from these.", "The conduction bottom is probably gadolinium's empty 4f level, as it chiefly was in 161 of the 162 similar crystals with such heavy electrons whose edges we analysed. The electrons' masses then depend strongly on where that level falls, and in one repeat a second code's was nearly three times as heavy.", "The remaining notes are on the crystal's structure and ground state.", "The magnetic order is undecided, since the lowest states are too close to rank with confidence."], "on_the_method": {"known_error": "We have no test on magnets or on bands as narrow as its electrons', whose masses depend strongly on the functional, and whose real carriers often hop as small polarons."}}, "run_times": {"this_property": ["r²SCAN+rVV10 single point with band energies, 6 runs (11 atoms, 162 k-points, spin-polarised): from 22 s (bands at 2 k-points) to 52 s (bands at 320 k-points) on 16 vCPUs (Intel Xeon), summing to 3.6 min.", "BoltzTraP2, band interpolation and Boltzmann transport (11 atoms, 21 bands, 578 irreducible k-points): 10 s on 4 vCPUs (AMD EPYC).", "Together these used 59 vCPU-minutes."]}}